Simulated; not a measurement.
{"formula": "K2IrBr6", "space_group": "Fm-3m", "property": "magnetocrystalline anisotropy and orbital moments", "method": {"name": "r²SCAN with spin–orbit coupling, by second variation with a local stand-in for r²SCAN's exchange–correlation kernel in the spins' response", "program": "dft", "known_error": "On 20 ferromagnetic metals in our tests, given their measured structures and orders, it had the measured easy direction for 15 and the anisotropy constant within a factor of two for 10, but another order can reverse its sign."}, "notes": ["These values belong to the calculated collinear order, which may well not be the real one, and another order would have others.", "The finest k-mesh has 216 points, with 147 empty bands and a smearing of 0.1 eV.", "By its cubic symmetry the crystal has no anisotropy of second order.", "The remaining notes are on the crystal's structure and ground state.", "Without a U, r²SCAN+rVV10 can turn an insulating oxide or halide with moments into a metal.", "The magnetic orders were compared without spin–orbit coupling, which is strong on Ir, and can change which is lowest.", "r²SCAN+rVV10 can give a metal moments that are too large, or that the real one lacks, and can choose the wrong order."], "caution": "The crystal's structure or ground state is in some doubt; see the notes after the results.", "values": {"anisotropy_constant_MJ_per_m3": null}, "structure": {"cell": {"a": 10.167}, "sites": [["K", "8c", 0.25, 0.25, 0.25], ["Ir", "4a", 0, 0, 0], ["Br", "24e", 0.2432, 0, 0]], "relaxed_in": "r²SCAN+rVV10", "starting_structure": "a calculated one from the Materials Cloud three-dimensional crystals database, as copied in the data set Massive Atomic Diversity"}, "ground_state": {"method": "r²SCAN+rVV10", "program": "dft", "energy_above_hull_meV_per_atom": 8, "magnetic_order": "ferromagnetic"}, "notes_on_the_results": {"notes": ["None of the figures below is given as a value, since it is an oxide or a halide that comes out as a metal, which is often false and then spoils the anisotropy.", "Spin–orbit coupling is added to the collinear state by second variation. In r²SCAN the spin moments within atomic spheres are Ir 0.51, Br 0.05 μB.", "Orbital moments within atomic spheres, in second variation, with the spins along a, and positive where parallel to the atom's spin: Ir 0.255; Br 0.015 μB.", "The remaining notes are on the crystal's structure and ground state.", "The crystal lies 8 meV per atom above another structure of this formula, one built by analogy with a form of K₂SnBr₆, in space group P4/mnc.", "The Ir ions lie on a symmetry axis and, by a rough count from the net moment, may have their d level partly filled. Uniform strains that split it led to no clearly lower state, but no run started from a Jahn–Teller distortion that alternates from ion to ion. So r²SCAN+rVV10 could have missed a gap that needs such a distortion, or an order of the orbitals or charges.", "Spin–orbit coupling takes the ground state's largest spin moment from 0.51 to 0.19 μB."]}, "run_times": {"this_property": ["r²SCAN single point with force-theorem magnetic anisotropy (9 atoms, 6×6×6 k-mesh, spin-polarised): 41 s on 4 vCPUs (AMD EPYC)."]}}